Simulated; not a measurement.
{"step": "Ru(EtCp)(dmpd)* → Ru(cyclo[C(CH2CH3)CCHCHCH])(dmpd)* + H*", "covered_by": "H*, 20 in the cell, or 11.8 a nm²", "abbreviations": {"dmpd": "2,4-dimethylpentadienyl, C7H11", "EtCp": "ethylcyclopentadienyl, C7H9"}, "face": "Ru(10-15)", "about": "Part of a network of reactions for the thermal atomic layer deposition of Ru on itself. The slab was cut from the crystal at rev-vdW-DF2's lattice (a = 2.711, c = 4.276 Å), and is 7.2 Å thick, with its lowest 50% of atoms held. It has narrow (0001) terraces, between steps of both close-packed sorts. In rev-vdW-DF2's tests of this slab with Cl, CO and an adatom, a finer k-mesh than the energies' moved an energy of adsorption by up to 0.01 eV (0.6%), a wider cell (where the site was the same) by 0.01 eV (0.6%), and more held layers by 0.13 eV (7.0%), where the percentages are of those energies' mean size.", "method": "Plane-wave PAW DFT in our DFT code. rev-vdW-DF2 made the structures and vibrations, from starts that learned potentials proposed, and r²SCAN+rVV10, optB88-vdW and RPBE are single points on those structures. optB88-vdW is close kin to rev-vdW-DF2, so their agreement shows little. RPBE has no dispersion, so it binds large fragments too weakly, to the slab and to each other. A star marks what is adsorbed. Energies are electronic, with no zero-point energy unless they say so. PET-MAD ran with D3 dispersion. The slab is Ru100, with its lowest 50 atoms held, in a cell of 1.69 nm² by 25 Å, with a dipole correction. Its k-mesh is 2×2 shifted for structures and 2×2 shifted for energies, which are extrapolated from a Gaussian smearing of 0.2 eV. Each energy had a search for lower electronic states. rev-vdW-DF2's also tested for a magnet, and the other methods have spin only where it found one. In a bond or a structure the slab's atoms are marked (s) and the layer's (l), and z is from the slab's highest atom under the layer alone. Atoms count as bonded within 1.22 times the sum of their covalent radii plus 0.1 Å, and hollows of different stacking aren't told apart. Wavenumbers are with the slab held still, so by the reduced mass the stretch of a bond to one of its atoms is too low, by up to about half where that atom is much the lighter. The layer is held still too, so the stretch of a heavy atom's bond to one of its light atoms can be several times too low. The layer's copies are spectators, and whatever the equation names is added to them. Every structure has that same count, which stay whole on the slab but are arranged anew, and its energy is taken against the layer alone, as its own search arranged it, which needn't be the lowest way. What is added can squeeze the spectators into the rest of a small cell, which can cost more than on a wide face at this coverage. Only a metal atom that is added, bare or in a complex, may bond to spectators, and not if one of its ligands is their like. Any other bond to one counts as another species, and so as another step. Whether such a layer would form, or last at a process's temperature, isn't tested here. Each reactant and product is at its lowest found, in a cell of its own with the whole layer. But Ru(EtCp)(dmpd)* was sought by landing the free molecule, so a lower form may lie behind a barrier. A path may pass through such a form, and the values still count from the given one.", "the_layer_alone_in_rev-vdW-DF2": {"copies_by_their_bonds": {"H to 3 Ru": 10, "H to 2 Ru": 10}}, "search": "The learned potential PET-MAD began 18 scans and 40 guesses with the bonds half made, tried tops in 80 further arrangements of the spectators, and refined the lowest. Another search began from a low pose of Ru(EtCp)(dmpd)* that DFT had relaxed, and DFT also tried pulling that apart. DFT tried only the lowest few paths, and a lower one may exist. Moves between sites, of the spectators too, are taken to be faster than the step.", "known_errors": ["Against 15 barriers of small molecules on Ru, Rh, Ir and NiAl, derived from measurements (three are those of functionals that match molecular beams, one of them RPBE), the mean absolute error was 0.41 eV (46% of the mean size) in rev-vdW-DF2, 0.50 (55%) in r²SCAN+rVV10, 0.35 (39%) in optB88-vdW and 0.16 (18%) in RPBE. On average rev-vdW-DF2 put the 7 from the gas 0.56 eV (77%) too low, the 5 splittings on the surface 0.29 eV (31%) too low and the 3 recombinations 0.28 eV (22%) too high. In rev-vdW-DF2, 29 differences between them of over 0.2 eV (0.87 on average) were 58% off, and 86% had the right sign. So rev-vdW-DF2 missed our pass mark (0.2 eV and 25%, with differences under 50% off and 85% right in sign). RPBE met it. Trends between faces are barely tested. No measured case had a halogen, a precursor or a large ligand, or was on Mo or a silicide.", "In all 26 whole reactions that were checked against tabulated enthalpies (of metal halides, carbonyls and RuO₄), all four methods put the way from the gaseous precursor to the film too far uphill, by a mean 1.6 to 1.9 eV a molecule (47% to 57% of the mean size). Their spread doesn't show this error, and how it's shared among the steps is unknown.", "That check is of clean faces. Among spectators only two values were checked, water's binding among O on Ru and CO's barrier to burning among O on Rh (with 0.44 of a layer, against the measured 0.5), and the mean absolute error was 0.18 eV (20% of the mean size) in rev-vdW-DF2, 0.33 (37%) in r²SCAN+rVV10, 0.18 (21%) in optB88-vdW and 0.27 (30%) in RPBE. These are too few for a pass.", "A lower arrangement may exist. A fragment that is no step's reactant has seldom had such a start.", "Of 161 random states and tops on covered faces, a search twice as long from another seed found one lower by over 0.1 eV for 29 (18%), by 1.12 eV at most, and only a higher one for 25. It found one for 1 of the 2 that had none.", "In 14 random cases with no spin in the narrower cells, VASP's r²SCAN+rVV10 gave the saddles' heights over their two ends within 0.008 eV of this program's on average (1.0% of their mean size), and 0.04 eV at worst."], "outcome": "The top is a saddle that was converged on DFT's forces, with a negative curvature along its mode. DFT relaxations from its two sides gave the structures before and after it. Those could stop at 0.05 eV/Å, so either may be a shelf and no true minimum.", "top_above_the_reactants_eV": {"covered": {"rev-vdW-DF2": 1.04, "r²SCAN+rVV10": 0.99, "optB88-vdW": 1.27, "RPBE": 1.37, "range": "0.38 eV, 33% of their mean size (0.28 eV without RPBE)"}}, "top_above_the_free_molecule_eV": {"covered": {"rev-vdW-DF2": -1.76, "r²SCAN+rVV10": -2.31, "optB88-vdW": -1.49, "RPBE": 1.51, "range": "3.82 eV, 216% of their mean size (0.82 eV without RPBE)", "signs": "differ, but only by RPBE's"}}, "entrance": "PET-MAD pressed the molecule through the layer onto the slab and lifted it off in several ways, and DFT relaxed only the highest point of the lowest one or two, with the height of its centre held and springs that keep its bonds from stretching far, which can raise it. A point whose layer then moved by over 0.8 Å is passed over, so the easiest way in may be lower. It lay 3.5 Å from the slab, and at -0.27 eV against the free molecule in rev-vdW-DF2. So no clear barrier over the gas was seen, but the potential may hide one further in.", "rates": {"about": "By transition-state theory, at kT/h over the highest in free energy of the top and the two sides, with no tunnelling, diffusion or count of equivalent paths. Where two fragments meet, a constant is per site, and is to be multiplied by both coverages. The adsorbate's atoms vibrate harmonically on a rigid slab, with imaginary modes and those under 50 cm⁻¹ raised to that, which understates the entropy of what is loosely bound. They leave out the layer's own vibrations and the entropy of its arrangements. The products apart have no energy here, so no rise to them is counted.", "°C": [200, 300, 400], "forward": {"rev-vdW-DF2_zero_point_change_to_the_top_eV": -0.24, "rev-vdW-DF2_prefactor_over_the_top_at_300_°C_per_s": "3.6e+12", "log10_rate_constant_per_s": {"rev-vdW-DF2": [4.0, 5.5, 6.7], "r²SCAN+rVV10": [4.5, 6.0, 7.1], "optB88-vdW": [1.5, 3.5, 4.9], "RPBE": [0.5, 2.6, 4.2], "range": [4.0, 3.4, 2.9], "range_without_RPBE": [3.0, 2.5, 2.2]}}, "from_the_gas": {"about": "Of an ideal gas that is trapped at every collision, and then either leaves or takes this step, on 15 sites a nm². It assumes a free way to where the path begins, which may be a ready hole in the layer, so the real chance may be orders of magnitude lower.", "collisions_per_site_and_s_at_10_Pa": [4700.0, 4300.0, 4000.0], "log10_chance_per_collision_if_the_way_in_is_free": {"rev-vdW-DF2": [0.0, 0.0, 0.0], "r²SCAN+rVV10": [0.0, 0.0, 0.0], "optB88-vdW": [0.0, 0.0, 0.0], "RPBE": [-20.4, -17.8, -15.9], "range": [20.4, 17.8, 15.9], "range_without_RPBE": [0.0, 0.0, 0.0]}}}, "in_rev-vdW-DF2": {"apart": {"Ru(EtCp)(dmpd)*": "Ru to 3 Ru; C to 1 Ru (×3); C to 2 Ru; Ru to a spectator's H (×2)", "H*": "H to 2 Ru"}, "along_the_path": {"before": {"eV_against_the_top_on_the_structures_mesh": -0.24, "parting_C34–H35_Å": 1.11, "bonded": "Ru to 3 Ru; C to 1 Ru (×3); H to 1 Ru; Ru to a spectator's H"}, "top": {"eV_against_the_top_on_the_structures_mesh": 0.0, "parting_C34–H35_Å": 1.54, "bonded": "Ru to 3 Ru; C to 1 Ru (×4); H to 1 Ru; Ru to a spectator's H"}, "after": {"eV_against_the_top_on_the_structures_mesh": -0.11, "parting_C34–H35_Å": 2.06, "bonded": "Ru to 3 Ru; C to 1 Ru (×4); H to 4 Ru; Ru to a spectator's H"}}, "at_the_top": {"bonds_to_the_slab_Å": {"Ru1–Ru(s)": [2.67, 2.8, 3.02], "C2–Ru(s)": [2.22], "C5–Ru(s)": [2.31], "C13–Ru(s)": [2.1], "C34–Ru(s)": [2.14], "H35–Ru(s)": [1.76]}, "own_bonds_Å": {"C2–C5": 1.42, "C5–C6": 1.51, "Ru1–C10": 2.2, "C5–C10": 1.46, "Ru1–C12": 2.32, "C10–C12": 1.43, "C12–C13": 1.47, "C12–C16": 1.52, "C20–C24": 1.53, "Ru1–C27": 2.33, "C24–C27": 1.5, "Ru1–C28": 2.24, "C27–C28": 1.43, "Ru1–C30": 2.21, "C28–C30": 1.43, "Ru1–C32": 2.24, "C30–C32": 1.42, "Ru1–C34": 2.41, "C27–C34": 1.46, "C32–C34": 1.45}, "bader_charge_e": -0.2, "bader_charges_e": {"Ru1": 0.48, "C2": -0.15, "C5": -0.07, "C6": 0.02, "C10": -0.1, "C12": -0.06, "C13": -0.18, "C16": 0.04, "C20": 0.03, "C24": 0.06, "C27": -0.07, "C28": -0.1, "C30": -0.1, "C32": -0.11, "C34": -0.22}, "work_function_eV": {"the_layer_alone": 5.53, "with_it": 4.08}, "wavenumbers_cm-1": "748i 64 72 75 88 98 107 131 150 160 167 180 196 202 206 230 244 261 297 317 326 330 346 353 366 376 388 414 435 444 504 529 550 575 590 600 633 718 744 789 804 808 839 852 859 881 889 907 942 954 959 969 988 998 1004 1025 1030 1038 1062 1068 1106 1147 1172 1191 1211 1219 1271 1283 1322 1336 1343 1345 1353 1360 1372 1378 1393 1408 1418 1420 1438 1439 1442 1448 1451 1465 2818 2836 2887 2918 2934 2942 2947 2976 2980 3006 3010 3016 3017 3022 3032 3082 3113 3125 3171", "to_the_nearest_spectators_Å": ["Ru1–H(l) 1.92", "H33–H(l) 1.98", "H25–H(l) 2.05"], "structure_Å": "Ru1 0.00 0.00 1.70; C2 -2.36 -3.11 1.39; H3 -3.31 -2.59 1.35; H4 -2.44 -4.20 1.31; C5 -1.30 -2.61 2.20; C6 -0.32 -3.60 2.80; H7 0.68 -3.18 2.91; H8 -0.68 -3.90 3.81; H9 -0.25 -4.53 2.21; C10 -1.29 -1.32 2.89; H11 -0.83 -1.40 3.89; C12 -2.09 -0.16 2.71; C13 -3.12 0.01 1.67; H14 -3.83 -0.82 1.55; H15 -3.71 0.93 1.85; C16 -2.32 0.72 3.93; H17 -3.29 0.42 4.36; H18 -2.41 1.78 3.66; H19 -1.56 0.60 4.71; C20 4.29 -0.80 3.62; H21 4.80 0.12 3.31; H22 3.89 -0.65 4.64; H23 5.03 -1.61 3.66; C24 3.16 -1.15 2.64; H25 3.60 -1.39 1.64; H26 2.66 -2.08 2.96; C27 2.18 -0.04 2.52; C28 1.23 0.24 3.56; H29 1.09 -0.37 4.45; C30 0.57 1.47 3.26; H31 -0.16 1.99 3.87; C32 1.08 1.93 2.02; H33 0.78 2.87 1.56; C34 2.16 1.07 1.57; H35 2.08 0.76 0.06; Ru(s) 0.36 -0.10 -0.95; Ru(s) -2.09 0.12 -0.16; Ru(s) -0.88 -2.29 -0.05; Ru(s) 3.60 1.64 0.10; H(l) 0.64 -1.42 0.59; H(l) 0.73 3.15 -0.40; H(l) 3.24 -1.58 -0.36"}}, "notes": ["On the clean face's lowest proposed path DFT found no saddle, as it only falls towards the products, so there is no top to compare.", "In RPBE the reactant lies above the free molecule at this structure, so barriers and rates from that state mean little there."], "run_times": ["a search for a fragment's layers with the learned potential PET-MAD (140 atoms): 1,670 s on 16 vCPUs (AMD EPYC).", "anneals by molecular dynamics, and relaxations with a learned potential, and not DFT (120 atoms): 63 s on one shared H100.", "relaxations with a learned potential, and not DFT (120 atoms): 1 s on one shared H100.", "rev-vdW-DF2 relaxation of a slab in our DFT code, 4 runs (120 atoms): 158 to 213 s each on 16 vCPUs (AMD EPYC).", "rev-vdW-DF2 single point on a slab in our DFT code, with a search for lower electronic states, 4 runs (120 to 155 atoms): 68 to 1,136 s each on 16 vCPUs (AMD EPYC, Intel Xeon).", "a search for a fragment's poses with the learned potential PET-MAD (135 atoms): 2,777 s on 16 vCPUs (AMD EPYC).", "a search for a step's saddles with the learned potential PET-MAD, 3 runs (135 to 155 atoms): 1,703 to 4,941 s each on 16 vCPUs (AMD EPYC, Intel Xeon).", "a search for a fragment's poses among spectators with the learned potential PET-MAD (155 atoms): 1,692 s on 16 vCPUs (AMD EPYC).", "rev-vdW-DF2 search for a saddle and its ends in our DFT code, with the learned potential PET-MAD choosing the steps, 3 runs (155 atoms): 3,109 to 10,379 s each on 16 vCPUs (Intel Xeon).", "r²SCAN+rVV10 single point on a slab in our DFT code, with a search for lower electronic states, 2 runs (120 to 155 atoms): 360 to 395 s each on 16 vCPUs (AMD EPYC).", "optB88-vdW single point on a slab in our DFT code, with a search for lower electronic states, 2 runs (120 to 155 atoms): 85 to 265 s each on 16 vCPUs (AMD EPYC, Intel Xeon).", "RPBE single point on a slab in our DFT code, with a search for lower electronic states, 2 runs (120 to 155 atoms): 63 to 85 s each on 16 vCPUs (AMD EPYC, Intel Xeon).", "rev-vdW-DF2 force constants of an adsorbate by finite differences in our DFT code, 6 runs (155 atoms): 1,400 to 1,712 s each on 16 vCPUs (AMD EPYC, Intel Xeon)."]}